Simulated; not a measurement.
{"formula": "Cu2NiS4", "space_group": "Imma", "property": "orbital make-up of the electronic states", "method": {"name": "r²SCAN, with Löwdin's projections of the states", "program": "our DFT code", "known_error": "In our tests on 61 crystals, our DFT code and VASP agreed within 0.05 eV on a centre and 1 point on a share nine times in ten, but another choice of orbitals often changes a share by 10 to 60% of itself, and typically moves a centre by 0.1 eV, or by 0.3 for an early metal's d and 0.7 for a metal's p."}, "notes": ["Our DFT code projects the states on free atoms' orbitals, made orthogonal by Löwdin's method, and our own script averages over energy, so counts and shares are approximate.", "A shell's centre is the mean energy of the middle 80% of its filled states, over all its element's atoms, and its marks are the means around their 10% and 90% points. Its count includes its share of the bonds, so a formally empty shell has one too.", "Energies are from the Fermi level, and states are counted down to −12 eV, or −17 for S 3p. A shell may have gaps between its marks, so its centre is a mean and needn't be a level. Weight in a distant band can pull a mark far out, and the centre too.", "Densities of states are of both spins, and are converged to about 5%, except beside narrow peaks and in dips. Those at the Fermi level are averaged over about 0.1 eV, so beside a steep edge they take in its tail.", "The rest of the states lies in shells that aren't named, such as most elements' outer s, or in no orbital, as between the atoms. Most metals' empty p shells aren't projected on, so their neighbours' counts and shares take in part of that weight."], "values": {"filled_shells": {"Cu 3d": {"electrons_per_atom": 9.5, "centre_eV": -3.17, "lower_mark_eV": -4.9, "upper_mark_eV": -1.6}, "Ni 3d": {"electrons_per_atom": 8.5, "centre_eV": -3.1, "lower_mark_eV": -4.9, "upper_mark_eV": -1.7}, "S 3p": {"electrons_per_atom": 4.6, "centre_eV": -3.88, "lower_mark_eV": -6.3, "upper_mark_eV": -0.8}}, "states_at_the_fermi_level_per_eV_per_atom": 0.6, "mean_states_per_eV_per_atom_in_ranges_from_the_fermi_level": {"−1.5 to 0 eV": 0.52, "−0.3 to 0 eV": 0.58, "0 to 0.3 eV": 0.66, "0 to 1.5 eV": 0.57}, "shares_at_the_fermi_level_percent": {"S 3p": 60, "Cu 3d": 22, "Ni 3d": 12, "the rest": 5}, "states_at_the_fermi_level_per_eV_per_atom_of_its_element": {"Cu 3d": 0.46, "Ni 3d": 0.53, "S 3p": 0.64}}, "structure": {"cell": {"a": 6.685, "b": 6.74, "c": 9.928}, "sites": [["Cu", "4c", 0.25, 0.25, 0.25], ["Cu", "4e", 0, 0.25, 0.6369], ["Ni", "4a", 0, 0, 0], ["S", "8h", 0, 0.0161, 0.2294], ["S", "8i", 0.2299, 0.25, 0.0008]], "relaxed_in": "r²SCAN", "starting_structure": "a calculated one from the Alexandria database"}, "ground_state": {"method": "r²SCAN", "program": "our DFT code", "energy_above_hull_meV_per_atom": 89, "magnetic_order": "none"}, "notes_on_the_results": {"notes": ["Within 1.5 eV of the Fermi level the density of states, per eV and atom and averaged over about 0.1 eV, is highest (0.77) at +1.10 eV. It stays above half of that from −1.03 to +1.28 eV. Within 1.5 eV of the Fermi level it is lowest (0.022) at the upper end of that range."]}, "run_times": {"this_property": ["Our DFT code, r²SCAN single point with density of states (14 atoms, 7×7×7 k-mesh, 13×13×13 k-mesh for the density of states): 51 s on 16 vCPUs (Intel Xeon)."]}}